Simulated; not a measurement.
{"formula": "Sr2AuZn3Sn4", "space_group": "P-4m2", "property": "optical response and colour of a metal", "method": {"name": "r²SCAN", "program": "dft", "known_error": "In our tests on 21 metals, its reflectance near 633 nm missed the measured one by 4 percentage points in the median, but by 19 to 28 in copper, TiN and AuAl₂, and in an earlier test by 38 in VN."}, "notes": ["The spectrum is that of independent particles, without local fields or spin–orbit coupling. The free electrons' damping isn't calculated, but taken as 0.1 eV. The transitions between bands are smeared by 0.1 eV, and their lifetimes, which would smooth peaks and dips, are left out.", "A reflectance is a flat surface's at normal incidence, and the colour is that of its mirror reflection in daylight. They and ε are means over polarisations. The film is free-standing and has that mean ε, and the sunlight is AM1.5G. The sphere is far smaller than the wavelength, and a value for a range is a mean over photon energy. The dip is the lowest clear local minimum from 390 to 750 nm, and its place is only rough.", "The lowest plasmon is taken as the first energy at which ε₁ rises through zero with an ε₂ under 2, or under 5 if that zero is sharp. The strongest peak of energy loss can lie far higher. Over 8 eV ε₁ often grazes zero, so the plasmon can be many eV wide, and another zero could have counted. Its energy hasn't been tested against measurement.", "The remaining notes are on the crystal's structure and ground state.", "r²SCAN puts grey tin, the reference for Sn, about 0.1 eV per atom too far below white tin, the metal (against the real difference in Mehl et al., arXiv:2010.07168). So a metal's formation energy can be about 0.1 eV too high for each Sn atom, as our fit to measured intermetallics also finds, with a wide scatter. That changes its energy above the hull only where elemental Sn is a competing phase."], "values": {"unscreened_plasma_energy_of_free_electrons_eV": 4.3, "least_unscreened_plasma_energy_over_polarisations_eV": 3.35, "polarisation_of_plasmon_and_onset": "across c", "lowest_plasmon_eV": 12.09, "interband_onset_eV": null, "reflectance_percent": {"450 nm": 56, "550 nm": 57, "633 nm": 52, "650 nm": 51}, "permittivity_at_633_nm": {"ε1": 5.3, "ε2": 22}, "dip_in_reflectance": {"wavelength_nm": 720, "reflectance_percent": 50}, "interband_ε2": {"0.5 eV": 77, "0.75 eV": 31, "1 eV": 19, "1.25 eV": 13, "1.5 eV": 13, "2 eV": 22, "3 eV": 17, "5 eV": 4.9}, "colour_CIELAB": {"L*": 80, "a*": -2, "b*": 0, "C*": 2}, "sunlight_absorbed_by_an_opaque_piece_percent": 40, "daylight_through_a_10_nm_film_percent": 20, "width_of_hyperbolic_range_eV": 0.24, "absorption_of_a_small_sphere_in_water_um2_per_um3": {"400 to 700 nm": 13, "700 to 1350 nm": 6.5}, "mean_interband_ε2_from_800_to_2500_nm": 25}, "structure": {"cell": {"a": 4.668, "c": 11.265}, "sites": [["Sr", "2g", 0, 0.5, 0.2405], ["Au", "1a", 0, 0, 0], ["Zn", "1b", 0.5, 0.5, 0], ["Zn", "2g", 0, 0.5, 0.6362], ["Sn", "1c", 0.5, 0.5, 0.5], ["Sn", "1d", 0, 0, 0.5], ["Sn", "2g", 0, 0.5, 0.8682]], "relaxed_in": "r²SCAN", "starting_structure": "a calculated one from the Alexandria database"}, "ground_state": {"method": "r²SCAN", "program": "dft", "energy_above_hull_meV_per_atom": 19, "magnetic_order": "none"}, "notes_on_the_results": {"notes": ["The DFT code found the electrons' ground state again for the spectrum, with its own PAW datasets, at the structure that an earlier build had relaxed. The spectrum's ε₁ includes, at each photon energy, the part from the empty bands above those that are summed, and from the atoms' cores where their datasets allow that.", "The free electrons' plasma energy is 4.30 eV (4.7 across c and 3.3 along c). The plasmon is given for light polarised across c, where the crystal conducts best. That polarisation's ε₁ first rises through zero at 1.73 eV, but with an ε₂ of 15 that is too damped to count as a plasmon. The lowest zero that is sharp, or has little loss, is the plasmon at 12.09 eV.", "Up to 8 eV, the mean ε₂ of the transitions between bands has a local peak of 25 at 2.1 eV. For light polarised across c, the ε₂ of the transitions between bands is already over 1 at 0.3 eV, the lowest energy that is looked at, so no onset is given. A clear window, in which it stays under 1 just above the plasmon, is looked for only where the plasmon lies under 5 eV.", "At 633 nm, depending on the polarisation, it reflects 50% across c and 55% along c, a contrast of 6 points by the unrounded values.", "The absorption of a small sphere of it in water has no strong, clear peak between 0.5 and 5 eV, but rises to 106 μm² per μm³ by 5 eV. The sphere's plasmon needs ε₁ near −3.5 and a small ε₂.", "From 1.14 eV to 1.38 eV the crystal is hyperbolic: ε₁ is negative for one polarisation and positive for another, and in both larger in size than ε₂. The loss matters least at 1.28 eV, where ε is −20 + 16i across c and 13 + 7.8i along c. Its lower end is set by the positive ε₁, where ε is 5.8 + 6.1i along c. Its upper end is set by the negative ε₁, where ε is −13 + 13i across c."]}, "run_times": {"this_property": ["r²SCAN single point with independent-particle optics (10 atoms, 256 k-points, 79 empty bands, k·p interpolation between 128 of the k-points): 2.3 min on 16 vCPUs (Intel Xeon)."]}}